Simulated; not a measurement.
{"formula": "Fr2PtF6", "space_group": "P-3m1", "property": "band gap", "method": {"name": "HSE06, without phonons or spin–orbit coupling, but for the values that name the coupling", "program": "dft", "known_error": "We have no test on such crystals, and in our tests on nine compounds of Pd, Pt or Ir without moments, none an oxide, fluoride or chloride, HSE06 missed the measured gap by 0.3 eV on average, either way."}, "notes": ["If this gap lies between the filled and the empty d levels of Pt, excitations within that shell can absorb light far below it.", "The change that spin–orbit coupling makes to the gap is from HSE06 made self-consistent with it.", "The remaining notes are on the crystal's structure and ground state.", "Nearly all the compounds of Fr from which the hull is built are copies of like elements' compounds, so a missing competing phase is likelier than usual."], "values": {"band_gap_eV": 4.94, "gap_type": "indirect", "valence_top_at": "Γ", "conduction_bottom_at": "M", "least_direct_gap_eV": 4.97, "least_direct_gap_at": "M", "band_gap_with_spin_orbit_eV": 4.7, "least_direct_gap_with_spin_orbit_eV": 4.73}, "structure": {"cell": {"a": 6.362, "c": 5.102}, "sites": [["Fr", "2d", "1/3", "2/3", 0.2952], ["Pt", "1a", 0, 0, 0], ["F", "6i", 0.1479, 0.8521, 0.7895]], "relaxed_in": "r²SCAN", "starting_structure": "a guess, made by putting other elements into another crystal's structure, with its cell estimated from like compounds, by learned potentials and a fit to DFT's volumes"}, "ground_state": {"method": "r²SCAN", "program": "dft", "energy_above_hull_meV_per_atom": 0, "band_gap_eV": 3.28, "band_gap_with_spin_orbit_eV": 3.02, "magnetic_order": "none"}, "run_times": {"this_property": ["HSE06 single point with band energies, 2 runs (9 atoms, 36 k-points): 18 s (bands at 1 k-point) and 19 s (bands at 2 k-points) on 16 vCPUs (Intel Xeon).", "HSE06+SOC single point with band energies (9 atoms, 36 k-points, bands at 1 k-point): 4.1 min on 32 vCPUs (Intel Xeon).", "Together these used 2.3 vCPU-hours."]}}